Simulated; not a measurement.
{"material": "amorphous SiO₂/largely crystalline HfO₂ with an oxide layer of 50% Nb and 50% Sn", "family": "dipole layers between amorphous silica and largely crystalline hafnia", "design": {"dopant": "Sn", "codopant": "Nb", "share": 50}, "added_cations_1e14_per_cm2": {"Nb": 3.63, "Sn": 3.63}, "method": "Learned potentials made this structure. NEP89 quenched the two films, and PET-MAD relaxed them, and then, with every mass set to 25 u, melted the middle of the stack at 5000 K, held it at 3200 K for 4.5 ps, cooled it to 1400 K in 9 ps and then to 100 K, and relaxed it. r²SCAN at 500 eV (PAW, Γ point, dipole correction) then relaxed it for up to 12 steps, towards 0.12 eV/Å. Atoms tagged 0 stayed where the potentials put them, and those tagged 2 moved as one body. The undoped stacks' and crystalline oxides' values were calculated beforehand in the DFT code, with the same PAW files. A threshold shift is the vacuum step of a blank, which is the same stack with a layer of HfO₂, less this stack's.", "check_against_measurements": "This method missed its check: for six elements, differences between mean shifts were 0.32 V off, where 0.25 was allowed and predicting no change gives 0.44. That supports a large change's direction, and not its size. The other quantities are unchecked. No measured shift was compared for Nb. No measured shift was compared for Sn.", "limits": "There is no silicon channel, gate metal or fixed charge, and the layer was put at the interface by hand. The potentials have no explicit long-range electrostatics. PET-MAD's energies favour large dipoles more than r²SCAN's do, so it probably exaggerates differences between layers. The slab's free faces can set its gap. The melt's height is fixed by an assumed volume for each oxide, which the added thickness mostly repeats.", "note": "This is one small glass. Its step scatters from glass to glass by 0.6 to 1.2 V, depending on the layer, so only the mean of many is a prediction. A state's shares are as the DFT code divides it among the atoms, and another division would give other shares.", "zero_of_the_shifts": "The blank only adds HfO₂ to HfO₂, which should shift nothing, yet its vacuum step lies 0.26 ± 0.05 V from that of the stack with no layer, for an unknown cause. So the zero of these shifts is unsure by about that much, and those from the blank were mostly more negative than the measured ones. This layer's mean shift is negative from the blank and positive from the stack with no layer, so the calculation doesn't show which way it moves a threshold.", "threshold_shift_of_all_cells_V": {"mean": -0.095, "standard_error": 0.073, "cells": 119, "mean_from_the_stack_with_no_layer": 0.182}, "r2SCAN": {"vacuum_step_hafnia_less_silica_eV": -0.784, "slab_gap_eV": 2.928, "highest_filled_state_shares": {"O": 0.94, "Si": 0.0, "Hf": 0.05, "Sn": 0.0, "Nb": 0.0}, "lowest_empty_state_shares": {"O": 0.34, "Si": 0.03, "Hf": 0.0, "Sn": 0.0, "Nb": 0.63}, "threshold_shift_V": -0.835, "largest_force_left_eV_per_angstrom": 0.079, "dopants": {"Nb": {"effective_coordination_number": 4.91, "oxygen_bond_angstrom": 1.943, "share_of_its_oxygens_on_Si": 0.42, "share_of_its_oxygens_on_Hf": 0.53}, "Sn": {"effective_coordination_number": 4.64, "oxygen_bond_angstrom": 1.996, "share_of_its_oxygens_on_Si": 0.5, "share_of_its_oxygens_on_Hf": 0.4}}, "Si_O_Si_bridges": 40, "oxygens_on_one_Si": 17, "O_O_bonds": 0}, "structure_from_the_learned_potentials": {"cell_angstrom": [10.5, 10.5, 30.0], "elements": "O O O O O O Si Si O Si Si O Si Si O O O Si O O O O O Si O Si O O O O O O Si O O Si Si Si O Si O O O O Si O O O Si O O Si Si Si O Si O O O Si O Si O O O Si O O O Si O O O Hf O Hf O O Hf O O O O O Hf Hf O O O O O O Hf O Hf O O O O Hf O O O O O O Hf Hf Hf Hf O O Hf O O O Hf Hf O O O Hf O O O Hf Hf Hf O Hf O O O Hf Hf O O Hf O O O O O Hf O O O Sn Nb O O O O Sn O O O O O O O Nb Nb O Nb Sn O O O Sn", "tags": "01001011010111000000111110000110010111011001010100001110001000111111111121122112221212221211211211112221111212112222212221212222212112111211211111111111111111111111111111", "positions_angstrom": [[6.141, 8.973, 7.618], [4.302, 2.11, 11.0], [9.391, 1.949, 9.378], [10.166, 5.298, 6.572], [0.718, 7.658, 10.142], [6.963, 2.756, 8.731], [8.369, 3.204, 9.498], [0.062, 0.153, 15.645], [1.742, 6.793, 5.8], [4.508, 8.789, 10.806], [8.683, 5.002, 7.178], [9.066, 0.386, 11.486], [8.998, 3.52, 12.576], [5.444, 2.26, 14.531], [5.403, 3.307, 6.773], [3.148, 7.397, 7.977], [1.824, 9.548, 8.301], [3.17, 6.574, 6.572], [3.683, 3.306, 8.751], [4.172, 9.455, 9.367], [3.312, 8.344, 11.781], [8.584, 2.166, 13.332], [9.399, 6.855, 12.133], [3.497, 3.388, 10.398], [5.282, 7.386, 10.435], [0.199, 6.823, 6.322], [8.494, 9.266, 6.894], [4.538, 7.1, 5.844], [6.724, 8.22, 5.323], [5.604, 1.448, 13.146], [2.406, 4.676, 13.793], [7.877, 6.436, 6.957], [0.592, 8.653, 8.888], [2.095, 3.459, 11.248], [10.077, 9.801, 9.372], [9.05, 0.411, 9.867], [0.425, 7.306, 11.684], [3.266, 5.976, 14.339], [7.638, 0.006, 9.132], [8.633, 6.447, 13.488], [5.284, 10.052, 11.484], [3.407, 5.007, 6.824], [8.854, 4.558, 8.752], [1.325, 5.978, 11.895], [5.357, 8.448, 6.261], [0.07, 3.81, 12.736], [4.016, 9.436, 6.603], [7.003, 6.292, 16.595], [8.147, 7.855, 6.112], [7.968, 3.675, 6.493], [6.979, 1.038, 6.785], [7.304, 10.127, 7.606], [4.53, 0.877, 12.072], [5.22, 5.8, 10.2], [7.789, 10.06, 13.595], [4.506, 4.257, 7.739], [0.11, 7.644, 7.724], [5.345, 5.358, 8.653], [7.044, 6.9, 13.453], [3.329, 9.028, 8.052], [9.567, 7.525, 5.344], [6.842, 2.643, 7.121], [8.374, 3.492, 11.088], [9.025, 3.959, 16.379], [6.996, 9.046, 17.038], [8.936, 0.571, 13.096], [3.976, 4.918, 10.745], [5.451, 8.847, 15.045], [6.374, 5.2, 11.229], [1.516, 4.468, 12.406], [0.653, 8.603, 12.585], [10.249, 0.294, 14.013], [10.333, 3.607, 24.675], [1.462, 1.164, 20.622], [10.391, 7.745, 20.66], [10.331, 10.297, 23.15], [5.082, 9.179, 22.863], [8.57, 4.923, 19.03], [5.1, 6.785, 20.404], [5.081, 6.457, 22.663], [5.082, 3.927, 22.853], [6.829, 3.608, 24.673], [4.651, 2.917, 19.773], [8.581, 9.182, 22.857], [5.281, 1.184, 20.543], [6.831, 5.046, 23.143], [10.334, 6.413, 24.615], [10.329, 1.164, 24.627], [1.576, 7.909, 18.446], [1.58, 9.177, 22.858], [10.295, 5.231, 21.01], [3.298, 5.346, 20.965], [1.58, 7.705, 24.247], [1.64, 10.208, 19.198], [5.378, 7.437, 16.462], [8.582, 3.932, 22.861], [8.702, 10.041, 19.097], [10.311, 10.436, 20.963], [6.955, 7.788, 20.314], [6.749, 9.427, 18.976], [5.089, 1.206, 22.666], [8.581, 6.46, 22.661], [3.328, 8.853, 24.677], [1.754, 2.747, 19.43], [3.29, 7.878, 20.346], [3.505, 0.241, 17.51], [8.9, 6.053, 16.856], [1.581, 2.458, 24.252], [8.621, 6.553, 20.39], [5.081, 7.706, 24.25], [8.895, 0.686, 16.11], [6.78, 5.378, 20.962], [10.334, 5.044, 23.144], [3.332, 6.411, 24.619], [1.586, 6.454, 22.661], [10.33, 8.855, 24.674], [3.331, 10.292, 23.149], [10.392, 9.067, 19.132], [6.831, 6.414, 24.618], [6.832, 8.856, 24.676], [8.582, 1.212, 22.666], [3.245, 4.167, 19.036], [1.583, 3.925, 22.857], [3.334, 8.235, 16.854], [3.333, 3.605, 24.674], [3.332, 5.043, 23.144], [8.58, 7.71, 24.246], [5.083, 2.46, 24.248], [3.334, 1.163, 24.618], [8.498, 1.176, 20.42], [1.577, 1.205, 22.669], [6.917, 10.44, 21.1], [3.323, 0.592, 21.104], [6.832, 10.298, 23.151], [10.403, 3.836, 19.525], [1.442, 5.244, 19.056], [0.869, 1.453, 16.249], [8.582, 2.459, 24.252], [9.163, 2.31, 18.578], [4.825, 9.946, 19.572], [6.836, 1.165, 24.626], [1.603, 9.68, 15.124], [0.036, 9.334, 16.803], [1.644, 6.641, 20.508], [5.113, 7.888, 18.479], [8.248, 4.799, 13.311], [5.823, 3.816, 14.173], [2.776, 1.773, 16.527], [3.327, 9.182, 18.603], [6.538, 1.594, 15.585], [9.144, 7.35, 18.475], [3.943, 2.031, 15.004], [7.067, 2.608, 20.79], [6.989, 10.082, 15.363], [10.18, 2.457, 20.882], [6.686, 3.336, 17.591], [4.418, 6.129, 13.142], [5.033, 5.351, 18.974], [6.714, 0.974, 18.871], [0.566, 6.424, 16.519], [9.204, 6.749, 14.923], [1.462, 7.967, 16.36], [8.178, 2.437, 16.958], [2.348, 7.342, 14.478], [6.077, 5.342, 13.069], [6.529, 3.986, 19.465], [4.199, 5.946, 15.645], [3.114, 0.471, 12.754], [3.101, 3.543, 17.21], [2.353, 9.22, 13.292]]}, "structure_after_r2SCAN": {"cell_angstrom": [10.5, 10.5, 30.0], "elements": "O O O O O O Si Si O Si Si O Si Si O O O Si O O O O O Si O Si O O O O O O Si O O Si Si Si O Si O O O O Si O O O Si O O Si Si Si O Si O O O Si O Si O O O Si O O O Si O O O Hf O Hf O O Hf O O O O O Hf Hf O O O O O O Hf O Hf O O O O Hf O O O O O O Hf Hf Hf Hf O O Hf O O O Hf Hf O O O Hf O O O Hf Hf Hf O Hf O O O Hf Hf O O Hf O O O O O Hf O O O Sn Nb O O O O Sn O O O O O O O Nb Nb O Nb Sn O O O Sn", "tags": "01001011010111000000111110000110010111011001010100001110001000111111111121122112221212221211211211112221111212112222212221212222212112111211211111111111111111111111111111", "positions_angstrom": [[6.141, 8.973, 7.618], [4.348, 2.051, 10.942], [9.391, 1.949, 9.378], [10.166, 5.298, 6.572], [0.782, 7.657, 10.119], [6.963, 2.756, 8.731], [8.374, 3.205, 9.502], [0.178, 0.251, 15.559], [1.742, 6.793, 5.8], [4.539, 8.773, 10.784], [8.683, 5.002, 7.178], [9.116, 0.426, 11.461], [9.061, 3.561, 12.566], [5.539, 2.303, 14.413], [5.403, 3.307, 6.773], [3.148, 7.397, 7.977], [1.824, 9.548, 8.301], [3.17, 6.574, 6.572], [3.683, 3.306, 8.751], [4.172, 9.455, 9.367], [3.333, 8.331, 11.741], [8.646, 2.205, 13.321], [9.445, 6.872, 12.047], [3.556, 3.356, 10.402], [5.297, 7.379, 10.397], [0.199, 6.823, 6.322], [8.494, 9.266, 6.894], [4.538, 7.1, 5.844], [6.724, 8.22, 5.323], [5.709, 1.435, 13.063], [2.495, 4.722, 13.766], [7.877, 6.436, 6.957], [0.592, 8.653, 8.888], [2.159, 3.47, 11.247], [10.077, 9.801, 9.372], [9.055, 0.415, 9.855], [0.48, 7.312, 11.657], [3.365, 6.028, 14.287], [7.638, 0.006, 9.132], [8.715, 6.502, 13.434], [5.35, 10.006, 11.464], [3.407, 5.007, 6.824], [8.854, 4.558, 8.752], [1.386, 5.992, 11.876], [5.357, 8.448, 6.261], [0.137, 3.832, 12.723], [4.016, 9.436, 6.603], [7.136, 6.389, 16.491], [8.147, 7.855, 6.112], [7.968, 3.675, 6.493], [6.979, 1.038, 6.785], [7.304, 10.127, 7.606], [4.608, 0.846, 12.029], [5.286, 5.791, 10.198], [7.945, 10.063, 13.561], [4.506, 4.257, 7.739], [0.11, 7.644, 7.724], [5.345, 5.358, 8.653], [7.132, 6.96, 13.433], [3.329, 9.028, 8.052], [9.567, 7.525, 5.344], [6.842, 2.643, 7.121], [8.412, 3.509, 11.087], [9.18, 4.062, 16.273], [7.188, 9.114, 16.901], [9.041, 0.624, 13.061], [4.123, 4.838, 10.803], [5.526, 8.97, 14.973], [6.519, 5.294, 11.171], [1.586, 4.489, 12.399], [0.698, 8.614, 12.554], [10.398, 0.386, 13.917], [10.507, 3.862, 24.47], [1.642, 1.387, 20.419], [10.541, 7.973, 20.517], [10.506, 10.552, 22.945], [5.256, 9.434, 22.658], [8.733, 5.112, 18.845], [5.249, 6.992, 20.236], [5.255, 6.712, 22.458], [5.256, 4.183, 22.648], [7.004, 3.863, 24.468], [4.809, 3.136, 19.537], [8.756, 9.438, 22.652], [5.445, 1.415, 20.325], [7.006, 5.301, 22.939], [10.508, 6.668, 24.41], [10.504, 1.419, 24.422], [1.699, 8.069, 18.352], [1.755, 9.433, 22.653], [10.468, 5.46, 20.803], [3.485, 5.581, 20.747], [1.755, 7.96, 24.042], [1.815, 10.404, 19.013], [5.513, 7.535, 16.363], [8.757, 4.188, 22.656], [8.849, 10.246, 18.95], [10.487, 10.675, 20.763], [7.11, 8.002, 20.18], [6.919, 9.614, 18.821], [5.264, 1.462, 22.461], [8.756, 6.715, 22.456], [3.503, 9.108, 24.472], [1.934, 2.953, 19.223], [3.454, 8.11, 20.193], [3.684, 0.389, 17.317], [9.028, 6.168, 16.767], [1.756, 2.714, 24.047], [8.781, 6.767, 20.219], [5.255, 7.962, 24.045], [9.021, 0.801, 15.996], [6.934, 5.582, 20.748], [10.508, 5.299, 22.939], [3.506, 6.666, 24.414], [1.76, 6.71, 22.456], [10.504, 9.11, 24.469], [3.506, 10.547, 22.944], [10.537, 9.283, 18.988], [7.005, 6.669, 24.413], [7.006, 9.111, 24.471], [8.757, 1.467, 22.461], [3.406, 4.392, 18.805], [1.758, 4.18, 22.652], [3.46, 8.305, 16.776], [3.507, 3.86, 24.469], [3.507, 5.298, 22.939], [8.755, 7.965, 24.041], [5.257, 2.715, 24.043], [3.508, 1.418, 24.413], [8.681, 1.408, 20.241], [1.752, 1.46, 22.464], [7.083, 10.69, 20.89], [3.499, 0.842, 20.893], [7.006, 10.553, 22.946], [10.582, 4.04, 19.343], [1.617, 5.446, 18.874], [0.993, 1.552, 16.154], [8.756, 2.714, 24.048], [9.331, 2.491, 18.446], [4.996, 10.15, 19.398], [7.01, 1.42, 24.421], [1.702, 9.744, 15.056], [0.14, 9.448, 16.714], [1.794, 6.864, 20.309], [5.288, 8.093, 18.343], [8.33, 4.854, 13.292], [5.914, 3.846, 14.027], [2.888, 1.923, 16.391], [3.496, 9.37, 18.455], [6.619, 1.673, 15.49], [9.283, 7.541, 18.342], [4.02, 2.126, 14.84], [7.224, 2.828, 20.553], [7.084, 10.186, 15.28], [10.379, 2.694, 20.716], [6.819, 3.528, 17.386], [4.498, 6.203, 13.079], [5.19, 5.578, 18.742], [6.865, 1.167, 18.61], [0.697, 6.504, 16.462], [9.349, 6.842, 14.83], [1.573, 8.052, 16.296], [8.301, 2.55, 16.847], [2.449, 7.398, 14.43], [6.156, 5.416, 13.005], [6.672, 4.21, 19.242], [4.326, 6.027, 15.572], [3.19, 0.463, 12.709], [3.213, 3.719, 16.993], [2.408, 9.232, 13.245]]}, "run_times": ["melt and quench of 2 cells with the learned potential PET-MAD, 64 runs (170 atoms): 2,131 to 8,545 s each on 4 vCPUs (AMD EPYC, Intel Xeon).", "r²SCAN relaxation, 128 runs (170 atoms): 104 to 881 s each on 16 vCPUs (AMD EPYC, Intel Xeon).", "HSE06 single point, 3 runs (170 atoms): 659 to 1,040 s each on 16 vCPUs (AMD EPYC, Intel Xeon)."]}